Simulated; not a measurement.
{"formula": "LaBO3", "space_group": "R3m", "property": "relaxed structure and formation energy", "method": {"name": "r²SCAN", "program": "dft", "known_error": "On oxides and halides in our tests, it missed measured formation enthalpies by 0.07 eV per atom and volumes by 1% on average. Its competing phases and elements may have used any of our builds. Put on one zero, their energies agreed within 0.13 meV per atom in nine of ten, but about one magnetic run in fifty ended in another state."}, "notes": ["A learned potential took the relaxation's first steps, and DFT finished it. No distortion of lower symmetry was looked for, except any that an order of spins or orbitals brings, so the crystal may be unstable against one.", "The hull is built from a list of measured and predicted phases of these elements, in the same method. Most of those were relaxed by a learned potential and then loosely by DFT, which in a few left the potential's cell as it was.", "The formation energy is relative to double hcp La, α-rhombohedral B and O₂ molecules.", "The gap in r²SCAN is typically 20 to 30% too narrow, by our tests."], "values": {"formation_energy_eV_per_atom": -3.262, "energy_above_hull_meV_per_atom": 81, "cohesive_energy_eV_per_atom": 6.99, "band_gap_eV": 4.4, "gap_is_direct": false, "least_direct_gap_eV": 4.83, "density_g_per_cm3": 5.37, "volume_Å3_per_atom": 12.22, "magnetic_order": "none", "dimensions_of_bonding": 3, "is_polar": true, "nearest_neighbours_Å": {"B–O": 1.37, "La–O": 2.43}, "neighbours": {"La": "9 O (3 at 2.43 and 6 at 2.70 Å)", "B": "3 O at 1.37 Å", "O": "1 B at 1.37 Å and 3 La (1 at 2.43 and 2 at 2.70 Å)"}, "shortest_distances_of_other_pairs_Å": {"La–La": 4.0}, "lowest_mixture_of_other_formulas": [{"formula": "La4B6O15", "space_group": "C2/c", "share_of_atoms": 0.726, "formation_energy_eV_per_atom": -3.177, "structure_is_from": "the Materials Project"}, {"formula": "La26O27(BO3)8", "space_group": "P1", "share_of_atoms": 0.274, "formation_energy_eV_per_atom": -3.533, "structure_is_from": "the Materials Project"}], "energy_above_that_mixture_meV_per_atom": 12}, "measured": ["Measured on LaBO3 (high-temperature monoclinic, P21/m): density 5.06 g/cm³ (directly measured density).", "Measured on LaBO3 (high-temperature monoclinic, P21/m): density 5.12 g/cm³ (X-ray density).", "Measured on LaBO3 (Pnma): volume 12.52 Å³/atom (diffraction).", "Measured on LaBO3 (Pnma): volume 12.39 Å³/atom (296 K, diffraction)."], "structure": {"cell": {"a": 5.126, "c": 8.057}, "sites": [["La", "3a", 0, 0, 0], ["B", "3a", 0, 0, 0.4484], ["O", "9b", 0.1539, 0.8461, 0.4381]], "relaxed_in": "r²SCAN", "before_relaxation": {"source": "a calculated one from the Open Quantum Materials Database", "space_group": "R3m", "cell": {"a": 5.103, "c": 7.771}, "sites": [["La", "3a", 0, 0, 0], ["B", "3a", 0, 0, 0.4418], ["O", "9b", 0.155, 0.845, 0.4292]]}}, "notes_on_the_results": {"notes": ["Through its 9 O, La shares edges with 6 La and 3 B, and corners with 6 La and 3 B. Through its 3 O, B shares edges with 3 La, and corners with 3 La.", "The crystal lies 81 meV per atom above another structure of this formula, a measured one (COD 2208746) in space group Pnma. That structure has a formation energy of −3.343 eV per atom and 12.4 Å³ per atom, and is listed with 20 atoms in its primitive cell. On its own mesh of k-points, that structure's gap is 5.3 eV in r²SCAN.", "No moments survive from a start with parallel spins.", "The band gap is indirect, from the zone-boundary point k = (0, 0, 1.5) to Γ. The least direct gap lies at the zone-boundary point k = (0, 0, 1.5). Here k is in the reciprocal axes of the conventional cell."]}, "run_times": {"relaxation_and_ground_state": ["The learned potential PET-MAD, first guess at the structure, which DFT may not use (5 atoms): 11 s on 4 vCPUs (Intel Xeon).", "r²SCAN single point, 2 runs (5 atoms): 6 s (175 k-points, spin-polarised) and 9 s (864 k-points) on 4 vCPUs (Intel Xeon).", "r²SCAN relaxation (5 atoms, 175 k-points, 6 steps): 9 s on 4 vCPUs (Intel Xeon).", "r²SCAN single point with band energies, 3 runs (5 atoms, 175 k-points): from 4 s (bands at 14 k-points) to 9 s (bands at 110 k-points) on 4 vCPUs (Intel Xeon), summing to 19 s.", "Together these used 3.6 vCPU-minutes."]}}